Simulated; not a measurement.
{"formula": "Sr3Mg4In2", "space_group": "C2/m", "property": "plasma frequency and Fermi velocity", "method": {"name": "r²SCAN", "program": "The DFT code and BoltzTraP2 26.3.1", "known_error": "In our tests on 28 metals, its plasma frequencies missed the measured ones by 13% in the median and were mostly too high, most of all in the magnets Fe and FeSn, at 1.7 and 2.6 times the measured."}, "notes": ["BoltzTraP2 interpolated the bands from 558 irreducible k-points. The sums over the Fermi surface are at 300 K, without spin–orbit coupling. The plasma frequency is Drude's, unscreened. All electrons are taken to have one mean free path λ, which isn't calculated. Correlations that make electrons heavier are left out."], "values": {"plasma_frequency_eV": 3.08, "rms_fermi_velocity_1e5_m_per_s": 4.84, "resistivity_times_mean_free_path_1e-16_ohm_m2": 27.4, "lowest_plasma_frequency_eV": 2.55, "highest_plasma_frequency_eV": 3.53, "resistivity_times_mean_free_path_along_best_axis_1e-16_ohm_m2": 22.4, "resistivity_times_mean_free_path_along_worst_axis_1e-16_ohm_m2": 41.1}, "structure": {"cell": {"a": 12.056, "b": 5.212, "c": 9.93, "beta": 115.34}, "sites": [["Sr", "2a", 0, 0, 0], ["Sr", "4i", 0.3345, 0, 0.3362], ["Mg", "4i", 0.0656, 0, 0.3927], ["Mg", "4i", 0.2951, 0, 0.9545], ["In", "4i", 0.3934, 0, 0.7264]], "relaxed_in": "r²SCAN", "starting_structure": "a calculated one from the Alexandria database"}, "ground_state": {"method": "r²SCAN", "program": "dft", "energy_above_hull_meV_per_atom": 62, "magnetic_order": "none"}, "notes_on_the_results": {"notes": ["The plasma frequency is 3.53 eV at 16° from the normal to the ab plane, 3.08 along b and 2.55 at 16° from a, with a root mean square of 3.08. On their own k-mesh, these sums have 0.48 states per eV and atom at the Fermi level.", "The resistivity times λ is 22.4 × 10⁻¹⁶ Ω m² at 16° from the normal to the ab plane, 24.7 along b and 41.1 at 16° from a, with a harmonic mean of 27.4."]}, "run_times": {"this_property": ["r²SCAN single point with band energies, 5 runs (9 atoms, 192 k-points): from 10 s (bands at 85 k-points) to 17 s (bands at 558 k-points) on 16 vCPUs (AMD EPYC), summing to 72 s.", "BoltzTraP2, band interpolation and Boltzmann transport, 3 runs (9 atoms): from 5 s (7 bands, 224 irreducible k-points) to 7 s (7 bands, 558 irreducible k-points) on 4 vCPUs, summing to 19 s.", "Together these used 20 vCPU-minutes."]}}